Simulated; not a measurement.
{"formula": "Tl5Se2Br", "space_group": "I4/mcm", "property": "phonon spectrum", "method": {"name": "harmonic phonons by finite displacements in r²SCAN+rVV10", "program": "Our DFT code for the forces and phonopy 4.13 for the interpolation, with our own scripts for the force constants and sums", "known_error": "In our tests of r²SCAN, 11 of 136 crystals with a measured structure had an imaginary mode, and in 7 crystals whose lowest mode was at 20i to 73i cm⁻¹, VASP's lay within 9 cm⁻¹ of it."}, "notes": ["The force constants are from frozen waves at 4 distinct wavevectors, on a superlattice that is at least 17 Å across.", "The LO–TO splitting is from Born charges and ε∞ found by perturbation theory in our DFT code with r²SCAN.", "The optical frequencies at Γ are without the shift of the longitudinal modes.", "The zone's boundary is listed only where a wave doubles the cell.", "The dispersion's lines are in the reciprocal axes of the conventional cell, and run from Γ up to the wave that doubles the primitive cell. A point with * is interpolated, which is least sure for the lowest branches, and can make a real mode imaginary. At ζ = 0 the longitudinal modes have their shift for that direction.", "A negative frequency is an imaginary one.", "Wavevectors q are in the reciprocal axes of the conventional cell.", "The vibrations are calculated without spin–orbit coupling, which can shift them with such heavy atoms.", "The remaining notes are on the crystal's structure and ground state.", "The ground state's two gaps alone don't show whether spin–orbit coupling has inverted the bands.", "With spin–orbit coupling a gap in r²SCAN+rVV10 is usually too narrow, unless the bands are inverted, so it needn't be nearer the real one than the gap without."], "caution": "Some of these results are doubtful; see the notes after them.", "values": {"has_imaginary_modes": null, "highest_frequency_cm-1": 139, "optical_frequencies_at_gamma_cm-1": [22, 30, 30, 30, 30, 30, 32, 33, 35, 38, 38, 39, 45, 45, 45, 45, 46, 46, 48, 48, 53, 60, 60, 61, 66, 66, 66, 66, 69, 69, 76, 76, 78, 82, 88, 88, 88, 94, 97, 97, 100, 101, 106, 120, 130], "highest_longitudinal_frequency_at_gamma_cm-1": 134, "frequencies_at_zone_boundary_cm-1": {"q = (0, 0, 1)": [-5, 21, 21, 24, 24, 32, 32, 32, 34, 34, 34, 36, 37, 37, 37, 40, 43, 46, 47, 47, 50, 50, 51, 51, 51, 60, 60, 63, 63, 64, 66, 66, 67, 68, 84, 84, 85, 85, 93, 93, 101, 102, 102, 108, 109, 112, 131, 139], "q = (1/2, 1/2, 0)": [6, 18, 23, 24, 25, 26, 27, 28, 32, 35, 36, 36, 36, 38, 39, 40, 41, 46, 46, 48, 50, 50, 54, 54, 55, 59, 62, 62, 62, 64, 64, 68, 70, 72, 73, 78, 84, 88, 89, 95, 97, 97, 100, 110, 117, 117, 120, 139], "q = (1/2, 0, 1/2)": [22, 22, 25, 25, 28, 28, 30, 30, 32, 32, 35, 35, 40, 40, 41, 41, 47, 47, 48, 48, 49, 49, 52, 52, 54, 54, 60, 60, 64, 64, 66, 66, 66, 66, 86, 86, 92, 92, 93, 93, 96, 96, 102, 102, 117, 117, 129, 129]}, "dispersion_cm-1": {"(ζ, 0, 0)": {"ζ = 0": [0, 0, 0, 22, 30, 30, 30, 30, 30, 32, 33, 35, 38, 38, 39, 45, 45, 45, 45, 46, 46, 48, 48, 53, 60, 61, 63, 66, 66, 66, 69, 69, 73, 76, 78, 82, 88, 88, 88, 88, 94, 97, 100, 101, 106, 120, 130, 134], "ζ = 1/2*": [15, 21, 22, 22, 27, 30, 30, 30, 32, 33, 33, 34, 36, 39, 41, 43, 44, 45, 46, 49, 50, 51, 53, 53, 53, 59, 60, 60, 63, 65, 65, 65, 65, 69, 84, 88, 90, 92, 93, 93, 94, 97, 100, 113, 113, 117, 124, 134], "ζ = 1": [-5, 21, 21, 24, 24, 32, 32, 32, 34, 34, 34, 36, 37, 37, 37, 40, 43, 46, 47, 47, 50, 50, 51, 51, 51, 60, 60, 63, 63, 64, 66, 66, 67, 68, 84, 84, 85, 85, 93, 93, 101, 102, 102, 108, 109, 112, 131, 139]}, "(ζ, ζ, 0)": {"ζ = 0": [0, 0, 0, 22, 30, 30, 30, 30, 30, 32, 33, 35, 38, 38, 39, 45, 45, 45, 45, 46, 46, 48, 48, 53, 60, 61, 63, 66, 66, 66, 69, 69, 73, 76, 78, 82, 88, 88, 88, 88, 94, 97, 100, 101, 106, 120, 130, 134], "ζ = 1/4*": [14, 14, 19, 26, 26, 28, 31, 31, 31, 32, 33, 36, 37, 39, 39, 43, 44, 44, 46, 47, 47, 49, 50, 53, 55, 58, 62, 62, 64, 67, 68, 68, 69, 75, 75, 85, 88, 89, 90, 95, 97, 99, 101, 101, 113, 119, 122, 137], "ζ = 1/2": [6, 18, 23, 24, 25, 26, 27, 28, 32, 35, 36, 36, 36, 38, 39, 40, 41, 46, 46, 48, 50, 50, 54, 54, 55, 59, 62, 62, 62, 64, 64, 68, 70, 72, 73, 78, 84, 88, 89, 95, 97, 97, 100, 110, 117, 117, 120, 139]}, "(0, 0, ζ)": {"ζ = 0": [0, 0, 0, 25, 30, 30, 30, 30, 30, 32, 33, 35, 38, 38, 39, 45, 45, 45, 45, 46, 46, 48, 49, 53, 60, 60, 61, 66, 66, 66, 66, 69, 69, 76, 76, 78, 88, 88, 88, 89, 97, 97, 100, 101, 106, 120, 126, 130], "ζ = 1/2*": [14, 14, 23, 26, 27, 27, 31, 31, 31, 36, 36, 36, 38, 40, 40, 40, 41, 46, 46, 47, 47, 48, 48, 54, 56, 57, 60, 60, 64, 64, 67, 67, 69, 72, 82, 82, 85, 90, 90, 93, 99, 99, 99, 101, 107, 116, 129, 135], "ζ = 1": [-5, 21, 21, 24, 24, 32, 32, 32, 34, 34, 34, 36, 37, 37, 37, 40, 43, 46, 47, 47, 50, 50, 51, 51, 51, 60, 60, 63, 63, 64, 66, 66, 67, 68, 84, 84, 85, 85, 93, 93, 101, 102, 102, 108, 109, 112, 131, 139]}}, "density_of_states": {"bin_width_cm-1": 10, "percent_of_modes": [0, 3, 11, 16, 14, 11, 14, 2, 7, 9, 3, 4, 2, 2], "percent_imaginary": "<0.1"}, "mean_frequency_cm-1": null, "zero_point_energy_meV_per_atom": null, "vibrational_entropy_J_per_K_mol_atoms": null, "isochoric_heat_capacity_J_per_K_mol_atoms": null}, "structure": {"cell": {"a": 8.618, "c": 12.935}, "sites": [["Tl", "4c", 0, 0, 0], ["Tl", "16l", 0.1472, 0.6472, 0.1461], ["Se", "8h", 0.3421, 0.8421, 0], ["Br", "4a", 0, 0, 0.25]], "relaxed_in": "r²SCAN+rVV10", "starting_structure": "a calculated one from the Materials Project"}, "ground_state": {"method": "r²SCAN+rVV10", "program": "our DFT code", "energy_above_hull_meV_per_atom": 0, "magnetic_order": "none"}, "notes_on_the_results": {"notes": ["It isn't settled whether any mode is imaginary. The lowest calculated mode is 5i cm⁻¹ at the zone-boundary point q = (0, 0, 1). That mode's stiffness is within the calculation's noise of zero. It has 75% of its kinetic energy on Tl and 25% on Br, and moves the atoms mostly along c.", "The sums over the modes don't count as values, since they need every mode to be real, which is in doubt. With every imaginary mode taken as a real one of the same size, the sums over the zone give a mean frequency of 61 cm⁻¹, a zero-point energy of 11.3 meV per atom, and at 298 K an entropy of 58.8 and a heat capacity of 24.7 J/(K·mol of atoms).", "The remaining notes are on the crystal's structure and ground state.", "In r²SCAN+rVV10, a gap as narrow as this crystal's is often half the real one, or less."]}, "run_times": {"this_property": ["Our DFT code, r²SCAN+rVV10 single point, 36 runs: from 11 s (16 atoms, 128 k-points) to 76 s (32 atoms, 64 k-points) on 16 vCPUs (AMD EPYC), summing to 31 min.", "Our DFT code, r²SCAN DFPT permittivity and Born charges with their ground state (16 atoms, 75 k-points, further k-points of its own for the field's response): 67 s on 16 vCPUs (AMD EPYC).", "phonopy, phonon spectrum and thermal properties from given force constants (16 atoms): 3 s on 4 vCPUs (AMD EPYC).", "phonopy, phonon density of states from given force constants (16 atoms): 3 s on 4 vCPUs (AMD EPYC).", "phonopy, phonon dispersion from given force constants (16 atoms): 2 s on 4 vCPUs (AMD EPYC).", "Together these used 8.6 vCPU-hours."]}}